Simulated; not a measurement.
{"formula": "Be4Si2O7(OH)2", "space_group": "Cmc2_1", "property": "the elastic constants, and the bulk, shear and Young's moduli", "method": {"name": "small strains, starting from the crystal as relaxed in AM05", "program": "VASP 6.6.1", "run_in": "AM05", "as_run": ["VASP strained the relaxed crystal, in AM05."], "by_quantity": ["bulk modulus: AM05, Hill's mean"], "in_general": "The cell is strained slightly along each independent direction, its atoms are relaxed, and the elastic constants are read from the stresses, in the ground state's own method and magnetic order. The moduli are Hill's means for a dense polycrystal at 0 K. They say how a perfect crystal gives at first, and nothing of when it yields or breaks. Our DFT code, VASP or ABINIT gives the forces and stresses, and our own scripts fit the constants to them. Outside our DFT code they also relax the atoms, and they correct VASP's stress for its cutoff."}, "notes": ["VASP strained the relaxed crystal, in AM05."], "values": {"bulk_modulus_in_GPa": 66, "shear_modulus_in_GPa": 72, "Young's_modulus_in_GPa": 159}, "structure": {"cell": {"a": 8.76, "b": 15.338, "c": 4.592}, "sites": [["Be", "8b", 0.1728, 0.0528, 0], ["Be", "8b", 0.1738, 0.2797, 0.4942], ["H", "4a", 0, 0.1331, 0.796], ["H", "4a", 0, 0.1997, 0.2831], ["Si", "8b", 0.1754, 0.3856, 0.9962], ["O", "4a", 0, 0.0884, 0.9479], ["O", "4a", 0, 0.2445, 0.4349], ["O", "4a", 0, 0.4146, 0.9364], ["O", "8b", 0.2084, 0.2908, 0.8428], ["O", "8b", 0.2102, 0.0424, 0.3487], ["O", "8b", 0.2116, 0.3752, 0.344]], "relaxed_in": "AM05", "starting_structure": "a measured one from the Crystallography Open Database"}, "notes_on_the_results": {"notes": ["Elastic constants in GPa (atoms relaxed under strains of about 1%, x along a and y in the plane of a and b): C₁₁ = 214, C₁₂ = 6.1, C₁₃ = 21.9, C₂₂ = 122, C₂₃ = 6.7, C₃₃ = 215, C₄₄ = 85.7, C₅₅ = 54.8, C₆₆ = 60.4.", "A polycrystal, by Hill's mean: bulk modulus 66.0 GPa, shear modulus 72.4 GPa, Young's modulus 159 GPa, Poisson's ratio 0.10."]}, "run_times": {"this_calculation": ["The learned potential PET-OMat, finite-difference Hessian to precondition DFT's relaxation, 7 runs (34 atoms): 14 to 25 s each on 4 vCPUs (AMD EPYC), summing to 2.7 min.", "VASP, AM05 relaxation in a fixed cell for the elastic constants, 7 runs (34 atoms, 64 k-points): from 2.1 min (2 steps) to 5.9 min (4 steps) on 32 vCPUs, summing to 28 min.", "Together these used 15 vCPU-hours."]}}